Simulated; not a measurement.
{"material": "amorphous Sb₃₀Ge₁₄Se₄₀Te₁₆", "family": "infrared chalcogenide glasses", "design": {"base": "Se", "second": "Sb", "second_percent": 30, "third": "Ge", "third_percent": 14, "fourth": "Te", "fourth_percent": 16}, "nominal_atomic_percent": {"Ge": 14.0, "Sb": 30.0, "Se": 40.0, "Te": 16.0}, "method": "One cell of this glass, which learned potentials quenched from the melt and DFT then relaxed. One cell's values scatter about the glass's. The melts were cooled under a load, which was chosen to bring six trial glasses near their measured densities. So fast a quench leaves more disorder than a real glass has, and the composition may really crystallise or unmix. VASP then calculated the cells in r²SCAN+rVV10 at one k-point, without spin. A cell counts as relaxed if no force is over 0.15 eV/Å. A learned potential proposes how the ions follow a strain or a field, and directions in which it slides are pinned. That can leave one cell's modulus a fifth too high. The moduli are Voigt's averages, an upper bound. Neighbours are counted within 0.4 Å of the sum of their covalent radii but not across four-membered rings, and their means are over the atoms. The mean bond length averages each kind of bond's median. The formation energy is from the elements' crystals and molecules, whose runs had their own cutoff and k-meshes, with no correction. The electrons' responses are plain r²SCAN's. The spectrum is of independent electrons on a finer mesh, with the empty bands raised by HSE06's shift. Tauc's line is fitted where α is 100,000 to 400,000 per cm. The index is at 1550 nm, from that spectrum alone. The index leaves out the defects' absorption, below the Tauc gap or under 0.25 eV in r²SCAN. A nearly gapless cell's index can be a fifth from the others'.", "check_against_measurements": {"summary": "Against measurements on chalcogenide films and glasses, this method's mean error, and its root-mean-square error in a change, were: density 3% low and 4% (32 cases, and 1 with no value); Young's modulus 14% low and 20% (32 cases); index 7% high and 11% (18 cases); dielectric constant κ 4% high and 24% (8 cases, and 2 with no value); Tauc gap 22% low and 29% (27 cases). Over amorphous materials of all sorts, they were 1% high and 2% for 50 bond lengths, and 1% high and 13% for 53 coordination numbers. Between like materials the Tauc gap did no better than predicting no change. There were too few cases to judge dielectric constant κ. No formation energy or thermal conductivity was compared.", "properties": {"density": {"bar": "met", "least_change_taken_as_resolved": "10%"}, "Young's modulus": {"bar": "missed, with an error in a change of 20%, against a bar of 13% and 44% for predicting no change", "least_change_taken_as_resolved": "22%"}, "refractive index": {"bar": "missed, with an error in a change of 11%, against a bar of 3.5% and 22% for predicting no change", "least_change_taken_as_resolved": "13%"}, "mean bond length": {"bar": "missed, with an error in a change of 2.7% among films, against a bar of 2% and 22% for predicting no change", "least_change_taken_as_resolved": "4%"}, "mean coordination number": {"bar": "missed, with an error in a change of 13% (15% among films), against a bar of 10% and 69% for predicting no change", "least_change_taken_as_resolved": "17%"}}, "failed": {"Tauc gap, between like materials": "an error in a change of 29%, against a bar of 9% and 24% for predicting no change"}}, "atoms_in_the_cell": {"Ge": 14, "Sb": 30, "Se": 40, "Te": 16}, "density_g_per_cm3": 5.089, "youngs_modulus_gpa": 16.948, "mean_coordination": 2.64, "mean_bond_length_angstrom": 2.64, "formation_energy_ev_per_atom": -0.103, "static_dielectric_constant": 19.872, "refractive_index": 3.462, "tauc_gap_ev": 1.077, "bulk_modulus_gpa": 15.729, "shear_modulus_gpa": 6.417, "electronic_dielectric_constant": 10.823, "hse06_gap_between_levels_at_gamma_ev": 1.007, "failures": [], "structure_from_the_learned_potential": {"cubic_cell_side_angstrom": 14.592, "positions_angstrom": {"Ge": [[12.757, 3.766, 8.619], [12.583, 2.59, 12.174], [5.996, 3.936, 8.802], [7.521, 14.019, 2.563], [10.936, 12.608, 6.28], [9.785, 7.671, 1.294], [9.577, 3.864, 10.589], [0.011, 11.003, 0.904], [7.047, 3.726, 13.477], [7.62, 7.367, 0.202], [5.01, 9.114, 12.107], [11.938, 5.271, 3.182], [9.42, 10.07, 13.252], [10.206, 11.033, 10.099]], "Sb": [[9.898, 10.781, 3.297], [12.325, 14.484, 9.666], [7.845, 0.771, 6.167], [7.293, 2.789, 1.433], [6.122, 6.86, 2.317], [1.839, 10.901, 12.251], [13.418, 0.187, 0.901], [6.985, 7.127, 5.933], [12.834, 8.685, 13.022], [1.506, 0.99, 8.009], [7.325, 10.39, 9.107], [4.368, 12.343, 0.441], [8.789, 4.888, 6.323], [4.45, 1.126, 10.798], [0.129, 11.531, 7.774], [14.103, 5.878, 5.93], [10.14, 2.95, 0.817], [12.59, 9.786, 3.999], [8.949, 8.737, 7.425], [4.471, 11.54, 3.782], [2.749, 8.852, 6.728], [2.608, 8.632, 14.032], [2.833, 4.658, 2.101], [3.153, 5.201, 5.837], [10.503, 0.084, 0.676], [3.38, 6.574, 10.643], [14.192, 6.168, 10.779], [4.352, 13.113, 6.661], [1.941, 2.935, 13.207], [1.083, 13.979, 4.288]], "Se": [[11.499, 0.502, 12.138], [10.863, 9.769, 0.597], [4.609, 5.706, 0.539], [1.485, 5.857, 9.019], [9.448, 12.152, 12.188], [3.504, 13.747, 2.818], [4.07, 10.026, 1.618], [7.258, 9.636, 14.116], [7.028, 0.191, 0.406], [4.525, 11.559, 12.331], [2.671, 1.036, 5.704], [4.479, 3.956, 4.005], [5.045, 6.036, 7.644], [1.817, 6.441, 12.766], [8.978, 8.327, 3.454], [11.254, 4.574, 12.14], [6.367, 14.164, 7.95], [14.314, 5.229, 3.399], [6.714, 3.198, 6.458], [6.868, 11.757, 2.468], [13.777, 2.679, 14.239], [10.858, 3.159, 3.343], [7.788, 5.94, 12.874], [1.703, 12.527, 14.548], [14.176, 2.83, 10.362], [9.8, 14.297, 3.208], [13.821, 3.33, 6.555], [2.228, 0.584, 12.069], [3.583, 2.671, 8.898], [12.448, 6.094, 8.739], [6.197, 0.571, 4.199], [8.173, 2.36, 11.782], [6.911, 8.48, 10.69], [10.467, 8.532, 11.773], [8.042, 5.199, 2.81], [3.126, 7.422, 4.542], [13.412, 11.23, 13.417], [14.056, 8.748, 10.681], [13.461, 12.112, 2.69], [11.69, 6.284, 1.061]], "Te": [[3.139, 9.311, 10.038], [10.542, 2.438, 8.596], [4.73, 3.648, 12.19], [8.608, 11.174, 5.845], [8.494, 5.786, 9.077], [12.972, 11.796, 10.257], [13.791, 13.969, 6.709], [1.598, 10.866, 5.161], [0.465, 8.522, 1.373], [9.877, 13.452, 8.671], [12.283, 10.249, 6.847], [2.943, 2.058, 1.051], [5.267, 10.227, 6.878], [2.81, 13.187, 9.044], [13.908, 1.414, 3.348], [11.462, 6.838, 5.235]]}}, "structure_relaxed_by_dft": {"cubic_cell_side_angstrom": 14.768, "positions_angstrom": {"Ge": [[12.437, 3.765, 8.862], [12.783, 2.508, 12.332], [6.165, 3.796, 8.491], [7.911, 14.078, 2.551], [11.039, 12.86, 6.5], [9.84, 7.776, 1.423], [9.434, 4.079, 11.285], [14.616, 11.039, 0.672], [7.166, 3.584, 13.906], [7.686, 7.377, 0.312], [4.931, 9.086, 11.929], [12.031, 5.453, 3.394], [9.488, 10.081, 13.485], [10.409, 10.991, 10.43]], "Sb": [[10.235, 10.899, 3.339], [12.432, 0.052, 9.578], [7.986, 0.915, 6.187], [7.322, 2.806, 1.71], [6.056, 6.989, 2.384], [1.948, 10.947, 12.495], [13.711, 0.33, 0.995], [6.978, 7.452, 6.561], [12.919, 8.663, 13.062], [1.538, 1.164, 8.23], [7.807, 10.595, 9.431], [5.512, 12.338, 0.448], [8.662, 5.199, 5.808], [4.521, 0.943, 11.064], [0.348, 11.995, 7.702], [13.833, 5.984, 6.372], [10.163, 3.162, 1.006], [12.926, 9.916, 4.092], [9.211, 9.112, 7.403], [4.523, 11.384, 3.655], [2.466, 9.409, 6.538], [2.749, 8.543, 14.114], [2.706, 4.846, 1.982], [2.842, 5.295, 5.865], [10.748, 0.326, 0.723], [3.161, 6.284, 10.65], [14.166, 6.218, 10.887], [4.509, 13.439, 6.614], [2.142, 2.76, 13.29], [1.427, 0.084, 4.334]], "Se": [[11.888, 0.312, 12.143], [10.931, 9.796, 0.654], [4.697, 5.753, 0.553], [1.185, 5.75, 9.041], [9.535, 12.18, 12.504], [4.191, 13.609, 2.366], [4.49, 10.031, 1.396], [7.3, 9.559, 14.181], [7.288, 0.277, 0.504], [4.53, 11.519, 12.24], [2.79, 1.656, 5.996], [4.276, 4.232, 3.952], [4.634, 5.635, 7.735], [1.684, 6.41, 12.894], [9.03, 8.556, 3.529], [11.507, 4.449, 12.608], [6.435, 14.584, 7.969], [14.375, 5.501, 3.797], [6.659, 3.222, 6.054], [7.62, 11.807, 2.029], [14.169, 2.598, 14.322], [10.935, 3.336, 3.54], [7.822, 5.834, 13.238], [1.65, 12.391, 14.757], [14.159, 2.917, 10.406], [10.149, 14.55, 3.237], [13.384, 3.426, 6.711], [2.497, 0.28, 12.576], [3.309, 2.663, 9.543], [12.184, 6.1, 9.069], [6.43, 0.077, 4.289], [8.62, 2.158, 12.653], [7.02, 8.544, 10.745], [10.44, 8.442, 12.063], [8.039, 5.325, 2.846], [3.324, 7.626, 4.802], [13.319, 11.207, 13.404], [14.029, 8.801, 10.699], [13.512, 12.102, 2.532], [11.804, 6.442, 1.258]], "Te": [[3.094, 8.96, 9.941], [10.256, 2.467, 9.153], [4.995, 3.514, 12.367], [8.777, 11.45, 5.825], [8.166, 5.922, 8.634], [14.128, 12.609, 10.253], [14.158, 14.207, 6.186], [1.826, 11.168, 4.432], [0.481, 8.583, 1.156], [10.03, 13.39, 8.984], [12.611, 10.577, 6.892], [3.007, 2.178, 1.116], [4.945, 10.662, 7.387], [2.91, 13.518, 8.96], [13.979, 1.659, 3.436], [11.332, 7.014, 5.4]]}}, "run_times": ["melt and quench on a learned NEP in LAMMPS, and an anneal on PET-MAD-S 1.6, 6 runs (100 atoms): 1,017 to 1,282 s each on 4 vCPUs (AMD EPYC).", "r²SCAN+rVV10 relaxation in VASP, 6 runs (100 atoms): 1,000 to 2,300 s each on 16 vCPUs (AMD EPYC).", "r²SCAN response to a field in VASP, 3 runs (100 atoms): 1,826 to 3,562 s each on 16 vCPUs (AMD EPYC).", "r²SCAN+rVV10 force constants in VASP, 3 runs (100 atoms): 627 to 755 s each on 16 vCPUs (AMD EPYC).", "r²SCAN+rVV10 elastic constants in VASP, 6 runs (100 atoms): 894 to 1,393 s each on 16 vCPUs (AMD EPYC).", "HSE06 levels in VASP, 4 runs (100 atoms): 205 to 322 s each on 16 vCPUs (AMD EPYC, Intel Xeon).", "r²SCAN optical spectrum in VASP, 4 runs (100 atoms): 634 to 826 s each on 16 vCPUs (AMD EPYC, Intel Xeon).", "r²SCAN response to a field in VASP, with no result: 9,199 s on 16 vCPUs (AMD EPYC)."]}